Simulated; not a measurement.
{"formula": "KTlB2Cl8", "space_group": "R-3", "property": "spin–orbit splittings at the band edges", "method": {"name": "r²SCAN with spin–orbit coupling", "program": "dft", "known_error": "In our tests on 11 semiconductors with no atom heavier than tellurium, r²SCAN's split-off energies were typically 5% under the measured ones (in Carrier and Wei, arXiv:cond-mat/0403409), while its gaps are usually too narrow, and its spin splittings have had only one test against measurement (Sakano et al., arXiv:1205.3005)."}, "notes": ["The bands, and so the gap, were made self-consistent with spin–orbit coupling, with no atom moved.", "The crystal has an inversion, which with time reversal keeps every level twofold, so no band's spins are split.", "Coordinates of k are in the reciprocal axes of the conventional cell.", "The remaining notes are on the crystal's structure and ground state.", "Without spin–orbit coupling, the gap in r²SCAN+rVV10 of a halide of Tl or Pb is typically about 10% too narrow.", "With spin–orbit coupling a gap in r²SCAN+rVV10 is usually too narrow, so it needn't be nearer the real one than the gap without."], "values": {"r²SCAN_gap_without_the_coupling_eV": 5.91, "r²SCAN_gap_with_the_coupling_eV": 5.21, "valence_top_at": "near k = (0.54, −0.46, 0.87)", "conduction_bottom_at": "zone-boundary point k = (0, 0, 1.5)", "valence_spin_splitting_meV": 0, "valence_spin_splitting_coefficient_α_eV_Å": 0, "conduction_spin_splitting_meV": 0, "conduction_spin_splitting_coefficient_α_eV_Å": 0}, "structure": {"cell": {"a": 6.244, "c": 26.684}, "sites": [["K", "3a", 0, 0, 0], ["Tl", "3b", 0, 0, 0.5], ["B", "6c", 0, 0, 0.2413], ["Cl", "6c", 0, 0, 0.1722], ["Cl", "18f", 0.0247, 0.4274, 0.932]], "relaxed_in": "r²SCAN+rVV10", "starting_structure": "a calculated one from the Alexandria database"}, "ground_state": {"method": "r²SCAN+rVV10", "program": "dft", "energy_above_hull_meV_per_atom": 0, "magnetic_order": "none"}, "notes_on_the_results": {"notes": ["Without the coupling, neither edge is a threefold level that lies clear of the other bands, so no split-off energy is given."]}, "run_times": {"this_property": ["r²SCAN single point, 2 runs (12 atoms): 10 s (32 k-points) and 28 s (196 k-points) on 4 vCPUs (Intel Xeon).", "r²SCAN single point with band energies, 3 runs (12 atoms, 32 k-points): from 15 s (bands at 15 k-points) to 35 s (bands at 52 k-points) on 4 vCPUs (Intel Xeon), summing to 77 s.", "r²SCAN+SOC single point with band energies (12 atoms, 32 k-points, with a search for the band edges over many further k-points): 9 s on 16 vCPUs (Intel Xeon).", "Together these used 10 vCPU-minutes."]}}